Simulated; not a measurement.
{"formula": "Y6Sn2SbSe3", "space_group": "C2/m", "property": "Bader charges", "method": {"name": "r²SCAN+rVV10, with Bader's analysis of the density", "program": "our DFT code", "known_error": "In our tests on over 100 crystals, our DFT code's and VASP's mean charges of an element differed by 0.01 e in the median, and by about 0.3 e at most, in perchlorates, where our DFT code's match a calculation with all the electrons."}, "notes": ["A Bader charge is not an oxidation state: in a salt it's usually smaller, and in an alloy it also counts how the atoms share the space.", "Our own script averages the atoms' charges, and gives any maximum of the density on a bond between two like atoms of a non-metal or metalloid to those atoms.", "Electrons between the atoms, as in an electride, count as an atom's unless the density has a maximum there.", "The values leave out spin–orbit coupling."], "values": {"mean_charges_e": {"Y": 1.71, "Sn": -1.94, "Sb": -1.8, "Se": -1.53}, "mean_basin_volumes_Å3": {"Y": 16.7, "Sn": 40.4, "Sb": 40.2, "Se": 33.9}}, "structure": {"cell": {"a": 18.461, "b": 4.242, "c": 8.466, "beta": 103.04}, "sites": [["Y", "4i", 0.1657, 0, 0.5857], ["Y", "4i", 0.1687, 0, 0.0833], ["Y", "4i", 0.4992, 0, 0.7448], ["Sn", "4i", 0.3331, 0, 0.6666], ["Sb", "2a", 0, 0, 0], ["Se", "2c", 0, 0, 0.5], ["Se", "4i", 0.3347, 0, 0.1663]], "relaxed_in": "r²SCAN+rVV10", "starting_structure": "a calculated one from the Alexandria database"}, "ground_state": {"method": "r²SCAN+rVV10", "program": "our DFT code", "energy_above_hull_meV_per_atom": 23, "magnetic_order": "none"}, "run_times": {"this_property": ["Our DFT code, r²SCAN+rVV10 single point with Bader charges (12 atoms, 288 k-points): 26 s on 16 vCPUs (AMD EPYC)."]}}